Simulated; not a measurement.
{"material": "I4/mmm Mn₂Au(001) on Fd-3m LaRh₂(100)", "family": "joints between two conductors", "design": {"substrate": "LaRh2", "film": "Mn2Au", "fit": 1}, "method": "One abrupt interface between two stoichiometric slabs in vacuum, at 0 K, with the film strained to the substrate. Indices are on the axes of each space group's standard setting. Each crystal was relaxed beforehand in r²SCAN+rVV10 in VASP. The learned potential PET-MAD ranked its faces and endings, and with D3 chose the arrangement, and but for magnetic metals and some other magnets set the film's thinning and inner displacements and each slab's far face, which DFT holds as they are. r²SCAN+rVV10 in our DFT code (PAW, 480 eV, dipole correction) relaxed up to 6 Å on each side of the interface, and the same atoms of each slab alone, for up to three pairs of endings. The values are those of the pair with the highest work of separation less the cost of its two cuts, which is the potential's less what the bare slabs gain in DFT.", "check_against_measurements": {"summary": "The works were compared with published values for 30 pairs. The 6 pairs of solid elements, whose values rest on estimated surface energies, were 0.27 J/m² off (root mean square), but the 24 of a metal on a carbide, nitride or boride, mostly measured as liquid drops and then raised by 28% (the median by which the solid metals' calculated surface energies exceed their liquids' measured surface tensions), were 1.3 J/m² too high on average, and their differences hardly beat predicting none (1.15 against 1.26 J/m²). The work functions of 41 faces, nearly all of elements, were 0.31 eV off, and 0.11 eV too low on average. Works between other compounds, and the distance, are unchecked. About a fifth of the library was added after this comparison: most of its magnets, ordered alloys and semimetals, every crystal of over 24 atoms, and those with Pr, Nd or a noble gas.", "properties": {"work of separation": {"bar": "missed, with an error in a change of 1.18 J/m², against a bar of 0.45 and 1.44 for predicting no change", "least_change_taken_as_resolved": "1.45 J/m²"}, "contact potential": {"bar": "missed, with an error in a change of 0.41 eV, against a bar of 0.30 and 0.82 for predicting no change", "least_change_taken_as_resolved": "0.45 eV"}}}, "warnings": ["r²SCAN often makes a magnetic metal's moments too large, as it may Mn₂Au's.", "Nothing tests how far the two crystals would react in time, or whether this interface could be grown. Other faces, endings or oxygen contents can give very different values."], "caution": "Some of these results are doubtful; see the notes after them.", "substrate": {"formula": "LaRh2", "space_group": "Fd-3m", "lattice_lengths_A": [7.628, 7.628, 7.628], "face": "(100)", "cells_in_the_ending": 1, "outer_planes_before_relaxing": "Rh₂, La at 1.0 Å, Rh₂ at 1.9 Å, La at 2.9 Å", "on_the_relaxed_bare_face": "each element's outermost atom lies at a depth of 0.0 Å for Rh and 0.3 Å for La", "bare_work_function_eV": 3.95}, "film": {"formula": "Mn2Au", "space_group": "I4/mmm", "lattice_lengths_A": [3.306, 3.306, 8.453], "face": "(001)", "cells_in_the_ending": 1, "outer_planes_before_relaxing": "Mn, Mn at 1.4 Å, Au at 2.8 Å", "on_the_relaxed_bare_face": "each element's outermost atom lies at a depth of 0.0 Å for Mn and 2.7 Å for Au", "space_group_note": "The group is that without the spins. The cell was relaxed in a magnetic order of lower symmetry.", "note": "The lattice lengths are the unstrained crystal's, and the bare levels the strained film's.", "bare_work_function_eV": 3.96}, "fit": "5 cells of Mn₂Au(001) on 2 of LaRh₂(100), with [120] along [001], in 58.2 Å² and 87 atoms; the film is strained by +3.2% and +3.2% in the plane and −3.5% along its normal", "values": {"work_of_separation_J_per_m2": 3.37, "shortest_distance_across_A": 2.4, "contact_potential_eV": 0.02}, "standard_errors": {}, "definitions": {"work_of_separation_J_per_m2": "The energy to part the interface into two relaxed slabs, with the film still strained.", "shortest_distance_across_A": "The shortest distance between an atom of the substrate and one of the film.", "contact_potential_eV": "The film's work function less the substrate's, on the bare faces that join."}, "search": ["the learned potential PET-MAD, with D3's dispersion, relaxed 48 placings of 6 pairs of endings, and has a work of separation of 4.84 J/m² for this one", "LaRh₂ ends, before relaxing and in one cell of its face, in Rh₂, La at 1.0 Å, Rh₂ at 1.9 Å, La at 2.9 Å", "Mn₂Au ends, before relaxing and in one cell of its face, in Mn, Mn at 1.4 Å, Au at 2.8 Å", "the potential has no spin, and was given V in place of Mn", "in the search, magnetic Mn₂Au kept its bulk's structure throughout"], "other_endings": ["in the same DFT with LaRh₂ ending in Rh, La at 1.0 Å, Rh₂ at 1.9 Å, La at 2.9 Å (the cut goes through a plane of Rh₂, and leaves it partly filled, with Rh), which ranks 0.34 J/m² behind: contact potential +0.59 eV and work of separation 3.14 J/m², with a bare work function of 3.37 eV for LaRh₂ and Mn–Rh nearest across (its joined cell's furthest atom, of Rh, moved 2.72 Å; less sure, for a rearranged joined cell)", "in the same DFT with LaRh₂ ending in La, Rh₂ at 1.0 Å, La at 1.9 Å, Rh₂ at 2.9 Å, which ranks 0.75 J/m² behind: contact potential +1.42 eV and work of separation 2.54 J/m², with a bare work function of 2.55 eV for LaRh₂ and Mn–Rh nearest across (its joined cell's furthest atom, of Rh, moved 4.07 Å; less sure, for a rearranged joined cell and the start of a reaction or of mixing)"], "bonding": "shortest distance across 2.40 Å (Mn–Rh, the film's atom first); contacts within 1.17 times their covalent radii and 0.7 Å of both atoms' shortest: Mn–Rh 34.4 per nm² at 2.40–3.14 Å, Mn–La 8.6 per nm² at 2.87–3.61 Å", "magnetism": ["bulk Mn₂Au is antiferromagnetic, with 4.0 µB on Mn, which came lowest from 8 collinear starts in VASP's r²SCAN before it was relaxed, by 216 meV for each magnetic atom; longer and non-collinear orders weren't tried, and the real crystal's may differ", "in our DFT code's spheres, which differ from VASP's, its magnetic atoms nearest the interface have 3.7 to 4.2 µB on Mn, against 4.2 µB on Mn at the bare face; inside the slab they have 4.0 to 4.1 µB on Mn", "Mn₂Au's cells are counted as magnetic ones, and its slab's moments needn't cancel", "with spins started as in the bulk, the joined cell has −0.9 µB, and its parts −0.2"], "moments_of_the_structures_atoms_bohr_magnetons": [0.0, -0.0, -0.0, 0.0, -0.0, 0.0, -0.0, 0.0, 0.0, 0.0, 0.0, 0.01, 0.0, 0.01, 0.0, -0.0, 0.01, 0.07, -0.02, 0.17, 0.21, 0.0, -0.0, -0.0, 0.0, 0.0, 0.0, 0.0, 0.01, 0.0, 0.0, 0.01, -0.0, 0.0, -0.02, -0.01, 0.0, 0.01, 0.01, 0.02, 0.19, 0.17, -0.07, -4.13, 4.01, -0.0, -4.06, 4.03, -0.02, -4.18, 4.19, -0.06, -4.13, 4.01, -0.0, -4.05, 4.05, -0.02, -4.03, 4.08, -0.06, -4.12, 4.01, -0.0, -4.03, 4.0, 0.02, -3.95, 3.72, -0.07, -4.13, 4.01, -0.0, -4.04, 4.03, 0.03, -4.09, 3.68, -0.07, -4.12, 4.01, -0.0, -4.04, 4.04, 0.03, -3.9, 3.87], "structure": {"cell_A": [[5.394, 5.394, 0.0], [-5.394, 5.394, 0.0], [0.0, 0.0, 38.4]], "symbols": "La Rh Rh La Rh Rh La Rh Rh La Rh Rh La Rh Rh La Rh Rh La Rh Rh La Rh Rh La Rh Rh La Rh Rh La Rh Rh La Rh Rh La Rh Rh La Rh Rh Au Mn Mn Au Mn Mn Au Mn Mn Au Mn Mn Au Mn Mn Au Mn Mn Au Mn Mn Au Mn Mn Au Mn Mn Au Mn Mn Au Mn Mn Au Mn Mn Au Mn Mn Au Mn Mn Au Mn Mn", "substrate_atoms": 42, "positions_from_the_learned_potential_A": [[-0.01, 2.68, 6.97], [-2.7, 6.67, 7.85], [2.7, 4.1, 7.84], [-0.0, 10.78, 8.84], [1.35, 2.69, 9.65], [-1.35, 8.08, 9.66], [-2.7, 5.39, 10.69], [0.0, 4.04, 11.59], [0.0, 1.35, 11.58], [2.7, 2.7, 12.55], [-1.35, 5.39, 13.51], [-4.05, 5.39, 13.51], [-0.02, 2.59, 14.5], [-2.76, 6.76, 15.38], [2.69, 4.03, 15.38], [-5.19, 5.39, 16.57], [1.39, 2.63, 17.44], [-1.28, 8.06, 17.11], [-2.37, 5.69, 18.46], [0.6, 4.38, 19.4], [-0.01, 1.39, 19.48], [-0.01, 8.08, 6.97], [2.7, 6.67, 7.85], [-2.69, 4.1, 7.84], [-0.0, 5.38, 8.84], [1.35, 8.09, 9.65], [-1.35, 2.69, 9.66], [2.69, 5.39, 10.69], [0.0, 9.43, 11.59], [0.0, 6.74, 11.58], [2.7, 8.09, 12.55], [4.05, 5.39, 13.51], [1.35, 5.39, 13.51], [0.02, 8.16, 14.41], [2.75, 6.8, 15.42], [-2.68, 4.07, 15.46], [-0.08, 5.34, 16.2], [1.27, 8.14, 17.22], [-1.33, 2.91, 17.6], [2.66, 5.45, 17.89], [-0.86, 8.89, 19.49], [2.1, 8.05, 19.57], [2.05, 2.47, 31.43], [0.97, 4.62, 30.06], [2.05, 2.47, 28.73], [0.97, 4.62, 27.35], [2.05, 2.47, 25.98], [-2.26, 5.7, 24.65], [2.05, 2.47, 23.27], [0.97, 4.62, 21.9], [2.05, 2.47, 20.57], [-0.11, 6.78, 31.43], [-1.18, 8.94, 30.06], [-0.11, 6.78, 28.73], [-1.18, 8.94, 27.35], [-0.11, 6.78, 25.98], [0.97, 4.62, 24.65], [-0.11, 6.78, 23.27], [-1.18, 8.94, 21.9], [-0.11, 6.78, 20.57], [-4.42, 4.62, 31.43], [-0.11, 1.39, 30.06], [-4.42, 4.62, 28.73], [-0.11, 1.39, 27.35], [-4.42, 4.62, 25.98], [2.05, 7.86, 24.65], [-4.42, 4.62, 23.27], [-0.11, 1.39, 21.9], [-4.42, 4.62, 20.57], [-1.18, 3.54, 31.43], [-2.26, 5.7, 30.06], [-1.18, 3.54, 28.73], [-2.26, 5.7, 27.35], [-1.18, 3.54, 25.98], [-0.11, 1.39, 24.65], [-1.18, 3.54, 23.27], [-2.26, 5.7, 21.9], [-1.18, 3.54, 20.57], [3.13, 5.7, 31.43], [2.05, 7.86, 30.06], [3.13, 5.7, 28.73], [2.05, 7.86, 27.35], [3.13, 5.7, 25.98], [-1.18, 8.94, 24.65], [3.13, 5.7, 23.27], [2.05, 7.86, 21.9], [3.13, 5.7, 20.57]], "relaxed_positions_A": [[-0.01, 2.68, 6.97], [-2.7, 6.67, 7.85], [2.7, 4.1, 7.84], [-0.0, 10.78, 8.84], [1.35, 2.69, 9.65], [-1.35, 8.08, 9.66], [-2.7, 5.39, 10.69], [0.0, 4.04, 11.59], [0.0, 1.35, 11.58], [2.7, 2.7, 12.55], [-1.35, 5.39, 13.51], [-4.05, 5.39, 13.51], [-0.02, 2.65, 14.48], [-2.75, 6.73, 15.37], [2.71, 4.02, 15.42], [-5.38, 5.44, 16.51], [1.36, 2.58, 17.34], [-1.37, 7.96, 17.24], [-2.5, 5.43, 18.37], [0.29, 4.2, 19.18], [0.0, 1.4, 19.38], [-0.01, 8.08, 6.97], [2.7, 6.67, 7.85], [-2.69, 4.1, 7.84], [-0.0, 5.38, 8.84], [1.35, 8.09, 9.65], [-1.35, 2.69, 9.66], [2.69, 5.39, 10.69], [0.0, 9.43, 11.59], [0.0, 6.74, 11.58], [2.7, 8.09, 12.55], [4.05, 5.39, 13.51], [1.35, 5.39, 13.51], [-0.0, 8.16, 14.43], [2.73, 6.77, 15.44], [-2.69, 4.06, 15.41], [-0.04, 5.4, 16.21], [1.23, 8.19, 17.19], [-1.38, 2.78, 17.43], [2.51, 5.33, 18.19], [-0.66, 9.24, 19.36], [2.17, 7.93, 19.53], [2.17, 2.5, 31.63], [1.09, 4.66, 30.26], [2.17, 2.5, 28.93], [1.09, 4.66, 27.55], [2.17, 2.5, 26.18], [-2.16, 5.76, 24.78], [2.21, 2.56, 23.37], [1.04, 4.68, 21.88], [2.25, 2.65, 20.35], [0.01, 6.82, 31.63], [-1.07, 8.97, 30.26], [0.01, 6.82, 28.93], [-1.07, 8.97, 27.55], [0.01, 6.82, 26.18], [1.09, 4.66, 24.76], [-0.02, 6.77, 23.39], [-1.04, 8.92, 21.96], [-0.01, 6.77, 20.38], [-4.3, 4.66, 31.63], [0.01, 1.42, 30.26], [-4.3, 4.66, 28.93], [0.01, 1.42, 27.55], [-4.3, 4.66, 26.18], [2.15, 7.88, 24.8], [-4.3, 4.66, 23.47], [0.16, 1.48, 22.04], [-4.28, 4.71, 20.8], [-1.07, 3.58, 31.63], [-2.15, 5.74, 30.26], [-1.07, 3.58, 28.93], [-2.15, 5.74, 27.55], [-1.07, 3.58, 26.18], [0.03, 1.44, 24.78], [-1.09, 3.59, 23.47], [-2.12, 5.77, 21.95], [-1.27, 3.4, 20.82], [3.25, 5.74, 31.63], [2.17, 7.89, 30.26], [3.25, 5.74, 28.93], [2.17, 7.89, 27.55], [3.25, 5.74, 26.18], [-1.05, 8.95, 24.78], [3.27, 5.72, 23.47], [2.06, 7.84, 22.09], [3.49, 5.84, 20.84]], "largest_force_eV_per_A": 0.143}, "notes_on_the_results": {"warnings": ["The joined cell has rearranged, moving an atom of Rh in LaRh₂ by 2.5 Å, and another search could end elsewhere."]}, "run_times": ["structure search with the learned potential PET-MAD and D3 (87 atoms): 184 s on 16 vCPUs (Intel Xeon).", "r²SCAN+rVV10 relaxation of a slab in our DFT code, 2 runs (87 atoms): 1,723 to 2,670 s each on 16 vCPUs (Intel Xeon).", "r²SCAN+rVV10 single point of a slab in our DFT code, 7 runs (42 to 87 atoms): 47 to 743 s each on 16 vCPUs (AMD EPYC, Intel Xeon).", "r²SCAN+rVV10 relaxation of a slab in our DFT code, 5 runs (42 to 87 atoms): 27 to 2,667 s each on 16 vCPUs (AMD EPYC, Intel Xeon)."]}